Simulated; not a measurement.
{"title": "CH₂ leaving (*C)₂CH₂, on diamond(111), with one H on each top C atom (after 1 H₂)", "sort": "desorption of a product", "process": "chemical etching, by neutral molecules or atoms in a vacuum, with no ions, light or solvent", "equation": "(*C)₂CH₂ → the surface without it + CH₂(g)", "notation": "A star marks an atom that is bound to the rest of the solid, a dot a dangling bond, and (g) one molecule or atom in the gas.", "surface": "diamond(111), with one H on each top C atom. The surface had already been through (*C)₃CH + H₂(g) → (*C)₂CH₂ + *CH. Each earlier step gave the lowest such product that a search found, whatever its barrier.", "series": [{"series": "A surface atom desorbs with its end groups (the atom's end groups: H₂; the atom's bonds to the solid: 2; the earlier steps: 1 × H₂; what leaves with it: H₂)", "what_changes": "the surface and its site", "here": "diamond(111), with one H on each top C atom; site 1; (*C)₂CH₂"}], "method": {"slab": "The slab was cut from the bulk crystal, with 3 bilayers and an H-capped back. The lowest bilayer and its H are held. For this record DFT relaxed all but the 48 held atoms of the slab's 130 (C₉₆H₃₄), in a periodic cell of 10.06 by 10.06 Å at 120° (0.88 nm²) that is 22.5 Å high. The cell's sides and the held atoms' places were set beforehand, with our DFT code, another plane-wave PAW code.", "dft": "Plane-wave PAW DFT in VASP 6.6.1, with a cutoff of 500 eV, a 2×2 mesh of k-points shifted from Γ by 0.5 and 0.5 of a step, Gaussian smearing of 0.01 eV and a dipole correction. Each gas is one molecule in a box, at the same cutoff. The PAW datasets are VASP's C_GW_new and H_GW, whose projectors are applied in real space on slabs. Structures were converged on r²SCAN+rVV10's own forces, to 0.03 eV/Å unless a doubt says otherwise, by our optimiser, in which a learned potential only chooses the next point. Each energy is then a single point from a fresh start, with its total moment held at a whole number. Where a closed shell on a slab had orbitals that polarise easily, or a narrow gap, a start with opposed moments was tried too, and a triplet if that won, if the gap was narrow or, in r²SCAN+rVV10, if one atom had filled and empty levels close together. A molecule with a small gap was tried at other total moments. Other methods began from r²SCAN+rVV10's moments, and on a slab kept an open shell's total. The lowest state is given, and that search can miss a lower one. The values in HSE06-D3(BJ), rev-vdW-DF2 and RPBE are such single points on r²SCAN+rVV10's structures, and not those methods' own minima or saddles. RPBE has no dispersion term, so can put a state that dispersion binds, as it does a large adsorbed molecule, far too high. Short launches in RPBE start each run, seed its spins, and print the charges of r²SCAN+rVV10's orbitals, which they then hold still. Their energies and forces, of which VASP can warn, aren't used. HSE06's exact exchange is on VASP's coarser grid (PRECFOCK = Fast), which by an estimate puts about 1% of such cases off by 0.02 to 0.05 eV, or over 10% of a small value.", "search": "Paths were searched with the potential PET-MAD (PET-MAD-S 1.6, learned from r²SCAN without spin), with D3(BJ) added. From 2 choices of reacting atoms it relaxed 80 poses with the bonds half made, tried to climb from 2 of them to saddles, and drove the bonds from 26 other starts, and found 7 paths, repeats included. The choices were of these sorts: directly; with its two neighbours drawn together. 2 of the lowest paths were then tried in DFT. The record gives the lowest, preferring those without side reactions. Each saddle has a negative curvature in DFT, and was followed down on both sides. A lower path, or another reaction altogether, may exist. Beside those counts, a second search from 22 new starts, with another learned potential, offered DFT two further paths. The path that is given came from it. The lowest product was also sought by a second search, from new starts.", "zero_point_terms": "They are harmonic, from the vibrations of 15 atoms at and around the reacting bonds, with all the others held. DFT's are from central differences of 0.03 Å, which soften the turning of an X–H, so that a free H₂'s or HF's reads up to about 200i cm⁻¹. "}, "known_errors": ["Against seven measured activation energies of eliminations from silanes, halodisilanes and germanes in the gas, r²SCAN+rVV10 with zero-point terms was off by 0.18 eV on average (8%), and missed our mark on the changes between like reactions (0.28 eV off, or about 100% of their mean size). On those molecules ωB97M-V (7%) and CCSD(T) (5%) met our marks. Taking SiF₂, SiCl₂, GeCl₂ or GeBr₂ out of a whole dimer on a perfect (100) terrace needed about twice the energy that their measured desorption temperatures imply (2.1 eV or 93% more, for an assumed prefactor of 10¹⁴ per second), which missed our mark, so a real face probably loses them by another route. These checks, and any counts of repeated searches, are from calculations in our DFT code, another code. The quickest 26 of 28 steps that were searched afresh in both codes had the same sort of outcome, though in one a search found only a part of the path. Their r²SCAN+rVV10 barriers and other energies differed by a mean 0.018 eV (under 2%), and by at most 0.05 eV but for two reaction energies (0.13 and 0.28 eV), whose searches probably found different products. The other 2 weren't compared.", "In a random 44 steps with a whole barrier, a harder search from another seed moved that by a mean 0.04 eV (3%), and lowered no highest saddle by over 0.05 eV, but in two it found only a barrier 0.3 or 0.5 eV (5 or 48%) higher. Of eight with a partial or stray path, it lowered one by 1.05 eV (75% of those barriers' mean). Of 11 with no barrier, it gave a saddle in one. ", "Energies are electronic ones, extrapolated to no smearing, with no zero-point, thermal or entropy terms and no spin–orbit coupling. They hold for this slab and coverage, and the slab's size wasn't varied for this case.", "A surface that earlier steps prepared may not be in its lowest form. ", "An earlier step can leave the site far uphill, by up to 4 eV on diamond and SiC and about 1 eV on H-ended (110) faces of Si and Ge. The next step can relieve that strain, which may then be half or more of its reaction energy."], "doubts": ["Some of these results are doubtful; see the notes after them."], "reacting_bonds": {"mechanism_searched": "The reacting C atom and its H₂ are drawn away from every atom that holds them.", "site_and_mechanism": "with its two neighbours drawn together", "bonds_to_break": ["C81–C65", "C81–C77"], "pairs_that_the_search_drew_together": ["C65–C77"]}, "outcome": "One saddle was found on the path.", "values": [{"quantity": "barrier", "definition": "The energy of the saddle less that of the surface before the step.", "eV": {"r²SCAN+rVV10": 3.94, "HSE06-D3(BJ)": 4.46, "rev-vdW-DF2": 3.99, "RPBE": 3.71}, "agreement": "The slab's 3 methods with dispersion span 0.52 eV, or 13% of r²SCAN+rVV10's value.", "zero_point_term_to_add_eV": {"r²SCAN+rVV10": -0.3}}, {"quantity": "reverse barrier", "definition": "The energy of the saddle less that of the path's end.", "eV": {"r²SCAN+rVV10": 0.43, "HSE06-D3(BJ)": 0.42, "rev-vdW-DF2": 0.11, "RPBE": 0.49}, "agreement": "The slab's 3 methods with dispersion span 0.32 eV, or 74% of r²SCAN+rVV10's value.", "zero_point_term_to_add_eV": {"r²SCAN+rVV10": 0.09}}, {"quantity": "largest rise", "definition": "Each method's own largest rise from one state to a later one, between the reactants and the products, among the states that it calculated. In r²SCAN+rVV10 it's from the surface before the step to the saddle.", "eV": {"r²SCAN+rVV10": 3.94, "HSE06-D3(BJ)": 4.46, "rev-vdW-DF2": 4.1, "RPBE": 3.71}, "agreement": "The slab's 3 methods with dispersion span 0.52 eV, or 13% of r²SCAN+rVV10's value.", "zero_point_term_to_add_eV": {"r²SCAN+rVV10": -0.3}}, {"quantity": "reaction energy", "definition": "The energy of the products apart less that of the surface before the step. It's negative where the step releases energy. The surface after is the lowest of 2 relaxed forms.", "eV": {"r²SCAN+rVV10": 3.7, "HSE06-D3(BJ)": 4.2, "rev-vdW-DF2": 4.1, "RPBE": 3.14}, "agreement": "The slab's 3 methods with dispersion agree on the sign, and span 0.50 eV, or 14% of r²SCAN+rVV10's value. RPBE, without dispersion, has the same sign as r²SCAN+rVV10.", "zero_point_term_to_add_eV": {"r²SCAN+rVV10": -0.4}}, {"quantity": "reaction energy before anything leaves", "definition": "The energy of the path's end less that of the surface before the step.", "eV": {"r²SCAN+rVV10": 3.52, "HSE06-D3(BJ)": 4.04, "rev-vdW-DF2": 3.88, "RPBE": 3.22}, "agreement": "The slab's 3 methods with dispersion agree on the sign, and span 0.52 eV, or 15% of r²SCAN+rVV10's value. RPBE, without dispersion, has the same sign as r²SCAN+rVV10.", "zero_point_term_to_add_eV": {"r²SCAN+rVV10": -0.39}}, {"quantity": "desorption energy of what leaves", "definition": "The energy of the products apart less that of the path's end. It includes the surface's relaxation afterwards, and no barrier to it was searched for.", "eV": {"r²SCAN+rVV10": 0.18, "HSE06-D3(BJ)": 0.16, "rev-vdW-DF2": 0.22, "RPBE": -0.08}, "agreement": "The slab's 3 methods with dispersion agree on the sign, and span 0.06 eV, or 33% of r²SCAN+rVV10's value. RPBE, without dispersion, has the opposite sign to r²SCAN+rVV10.", "zero_point_term_to_add_eV": {"r²SCAN+rVV10": -0.01}}], "rate_constants": {"about": "log₁₀ of rates in s⁻¹ over one saddle at one site, by harmonic transition-state theory. Each takes its method's energies, and r²SCAN+rVV10's quantum vibrations of the atoms that the zero-point terms cover, with those under 50 cm⁻¹ raised to that. The spread is that of the methods with dispersion. It isn't the whole error, since tunnelling, other paths, anharmonic motion and the other atoms' entropy are left out. None is given where a barrier is too low for the theory, or from a molecule that the method binds by under 3kT. They haven't been checked against measurements, and aren't rates of growth or etching.", "tables": [{"of": "From the surface before the step over the saddle.", "rates": [{"celsius": 25, "log10_per_second": {"r²SCAN+rVV10": -48.2, "HSE06-D3(BJ)": -57.0, "rev-vdW-DF2": -49.0, "RPBE": -44.3}, "spread_in_decades": 8.8}, {"celsius": 250, "log10_per_second": {"r²SCAN+rVV10": -21.0, "HSE06-D3(BJ)": -26.0, "rev-vdW-DF2": -21.5, "RPBE": -18.8}, "spread_in_decades": 5.0}, {"celsius": 600, "log10_per_second": {"r²SCAN+rVV10": -6.3, "HSE06-D3(BJ)": -9.3, "rev-vdW-DF2": -6.6, "RPBE": -5.0}, "spread_in_decades": 3.0}]}, {"of": "Backwards from the path's end over the saddle.", "rates": [{"celsius": 25, "log10_per_second": {"r²SCAN+rVV10": 1.5, "HSE06-D3(BJ)": 1.7, "rev-vdW-DF2": 6.9, "RPBE": null}, "spread_in_decades": 5.4}, {"celsius": 250, "log10_per_second": {"r²SCAN+rVV10": 4.8, "HSE06-D3(BJ)": 4.9, "rev-vdW-DF2": 7.9, "RPBE": null}, "spread_in_decades": 3.1}]}]}, "notes": ["A separate search over sites and conformers found no product of this equation alone that lies more than 0.05 eV below this path's."], "states": {"about": "All of these are r²SCAN+rVV10's, unless a key names another method. An atom's number is its place in the cell, and a bonded neighbour is any atom within about 1.3 times the sum of the covalent radii, which at a saddle can be a mere contact. Energies count from the surface before the step, with any arriving gas far away. An imaginary wavenumber is from DFT's curvature along a direction that the optimiser's model gave, so its size is roughly a lower limit. Stiff vibrations are the harmonic ones above 1300 cm⁻¹, of the atoms around the reacting bonds alone. An atom's moment is that within its Voronoi cell. A slab's gap and edges are those of the whole thin slab at its k-points, surface states and underside included, so they aren't the material's own. Those points omit Γ, so they can overstate even the slab's gap, and serve only to compare states. Where a molecule has no bound empty level, its LUMO is a state of its box. The dipole is the whole cell's, and is positive where its positive end is on top. Bader's charges are from VASP's smooth valence density, in basins that critic2 found, and in tests lay up to 0.23 e from those of our DFT code (about 6% of Si's, and 10% of H's). ", "in_order": [{"state": "the surface before the step", "is": "a minimum", "energy_eV": 0.0, "lengths_Å": {"C81–C65": 1.58, "C81–C77": 1.58, "C65–C77": 2.53}, "bonded_neighbours_Å": {"C65": "C86 1.51, C85 1.53, C81 1.58, C53 1.64", "C77": "C82 1.51, C93 1.53, C81 1.58, C49 1.64", "C81": "H129 1.09, H113 1.09, C65 1.58, C77 1.58"}, "bader_charges_e": {"C65": 0.0, "C77": 0.0, "C81": 0.06}, "gap_eV": {"r²SCAN+rVV10": 3.35, "HSE06-D3(BJ)": 3.72}, "band_edges_from_the_vacuum_eV": {"r²SCAN+rVV10": {"highest_filled": -3.95, "lowest_empty": -0.6}, "HSE06-D3(BJ)": {"highest_filled": -4.38, "lowest_empty": -0.66}}, "dipole_e_Å": -0.02}, {"state": "the path's start", "is": "a minimum", "energy_eV": 0.0, "lengths_Å": {"C81–C65": 1.58, "C81–C77": 1.58, "C65–C77": 2.53}}, {"state": "the saddle", "is": "a saddle", "energy_eV": 3.94, "lengths_Å": {"C81–C65": 2.51, "C81–C77": 2.86, "C65–C77": 2.73}, "imaginary_wavenumber_per_cm": 208, "bonded_neighbours_Å": {"C65": "C86 1.48, C85 1.50, C53 1.55", "C77": "C82 1.48, C93 1.50, C49 1.51", "C81": "H129 1.10, H113 1.10"}, "bader_charges_e": {"C65": -0.04, "C77": -0.07, "C81": -0.17}, "moments_muB": {"cell": 0.0, "C77": -0.54, "C65": 0.31, "C81": 0.25}, "gap_eV": {"r²SCAN+rVV10": 1.31, "HSE06-D3(BJ)": 2.04}, "dipole_e_Å": -0.23}, {"state": "the path's end", "is": "a minimum", "energy_eV": 3.52, "lengths_Å": {"C81–C65": 3.66, "C81–C77": 3.73, "C65–C77": 2.7}, "bonded_neighbours_Å": {"C65": "C86 1.48, C53 1.50, C85 1.50", "C77": "C82 1.48, C49 1.50, C93 1.50", "C81": "H113 1.08, H129 1.08"}, "bader_charges_e": {"C65": -0.06, "C77": -0.06, "C81": -0.22}, "moments_muB": {"cell": 2.0, "C81": 1.56, "C65": -0.57, "C77": 0.57, "H113": 0.17}, "gap_eV": {"r²SCAN+rVV10": 0.71, "HSE06-D3(BJ)": 1.32}, "dipole_e_Å": 0.01}, {"state": "the surface after the step", "is": "a minimum", "lengths_Å": {"C65–C77": 2.7}, "stiff_vibrations_per_cm": [1327, 1329, 1336, 1341, 2932, 2935, 2939, 2942], "bonded_neighbours_Å": {"C65": "C86 1.48, C53 1.50, C85 1.50", "C77": "C82 1.48, C49 1.50, C93 1.50"}, "bader_charges_e": {"C65": -0.06, "C77": -0.06}, "moments_muB": {"cell": 0.0, "C77": 0.57, "C65": -0.57}, "gap_eV": {"r²SCAN+rVV10": 2.04, "HSE06-D3(BJ)": 2.74}, "band_edges_from_the_vacuum_eV": {"r²SCAN+rVV10": {"highest_filled": -3.26, "lowest_empty": -1.22}, "HSE06-D3(BJ)": {"highest_filled": -3.66, "lowest_empty": -0.92}}, "dipole_e_Å": -0.04}, {"state": "the leaving gas", "is": "a molecule of CH₂", "stiff_vibrations_per_cm": [3130, 3364], "bonded_neighbours_Å": {"C81": "H113 1.08, H129 1.08"}, "bader_charges_e": {"C81": -0.2}, "moments_muB": {"molecule": 2.0, "C81": 1.65, "H113": 0.17, "H129": 0.17}, "homo_lumo_gap_eV": {"r²SCAN+rVV10": 3.85, "HSE06-D3(BJ)": 4.46}}]}, "structures": {"about": "Positions in Å of the reacting groups and the atoms that hold them, with the vacuum along +z. The minima and saddles are r²SCAN+rVV10's. The slab is periodic in its plane, so two bonded atoms may be printed a cell apart.", "the path's start": "C49 0.03 5.81 9.73; C53 2.49 5.81 9.73; C65 2.53 5.90 11.37; C77 -0.01 5.90 11.37; C81 1.26 5.60 12.26; C82 -0.06 7.37 11.71; C85 3.77 5.10 11.75; C86 2.57 7.37 11.71; C93 -1.26 5.10 11.75; H113 1.26 6.33 13.06; H129 1.26 4.67 12.83", "the saddle": "C49 0.01 5.81 9.68; C53 2.49 5.80 9.71; C65 2.62 5.90 11.26; C77 -0.11 5.90 11.18; C81 1.54 5.34 13.46; C82 0.00 7.28 11.70; C85 3.79 5.09 11.72; C86 2.54 7.30 11.72; C93 -1.24 5.08 11.71; H113 1.38 6.31 13.97; H129 0.64 4.72 13.52", "the path's end": "C49 0.01 5.81 9.67; C53 2.51 5.81 9.67; C65 2.61 5.90 11.16; C77 -0.09 5.90 11.16; C81 1.34 5.33 14.55; C82 0.00 7.27 11.70; C85 3.74 5.08 11.71; C86 2.51 7.27 11.70; C93 -1.23 5.08 11.71; H113 1.75 5.82 15.43; H129 0.95 4.34 14.36"}, "notes_on_the_results": {"doubts": ["A lower electronic state turned up at the path's end, and was relaxed there. The path itself was followed in a higher one.", "The total spin changes between the saddle and the path's end. The crossing between the spin states wasn't calculated, and may lie higher or slow the step."]}, "run_times": ["search for the lowest product with the learned potential PET-MAD and D3(BJ), 2 runs (130 atoms): 163 to 200 s each on 16 vCPUs (Intel Xeon).", "r²SCAN+rVV10 relaxation in VASP, with the learned potential PET-MAD choosing the steps, 9 runs (127 to 130 atoms): 240 to 3,694 s each on 32 vCPUs (AMD EPYC, Intel Xeon).", "r²SCAN+rVV10 single point in VASP, after a rough start in RPBE, 13 runs (127 to 130 atoms): 259 to 2,943 s each on 32 vCPUs (AMD EPYC, Intel Xeon).", "r²SCAN+rVV10 relaxation of a molecule in VASP, with the learned potential PET-MAD choosing the steps, 2 runs (2 to 3 atoms): 75 to 742 s each on 8 vCPUs (AMD EPYC).", "r²SCAN+rVV10 single point of a molecule in VASP, after a rough start in RPBE, 2 runs (2 to 3 atoms): 89 to 325 s each on 8 vCPUs (AMD EPYC).", "relaxations with the learned potential PET-MAD and D3(BJ) (130 atoms): 220 s on 8 vCPUs (AMD EPYC).", "search for the step's paths with the learned potential PET-MAD and D3(BJ) (130 atoms): 5,113 s on 16 vCPUs (AMD EPYC).", "starts for a second search with the learned potential PET-MAD and D3(BJ) (130 atoms): 132 s on 8 vCPUs (AMD EPYC).", "searches for saddles and their ends with a learned potential, and not DFT (130 atoms): 42 s on one shared H100.", "single points on a second search's paths with the learned potential PET-MAD and D3(BJ) (130 atoms): 58 s on 4 vCPUs (AMD EPYC).", "r²SCAN+rVV10 search for saddles and their ends in VASP, with the learned potential PET-MAD choosing the steps (130 atoms): 14,869 s on 32 vCPUs (AMD EPYC).", "first guesses at the step's saddles with the learned potential PET-MAD and D3(BJ) (130 atoms): 225 s on 16 vCPUs (AMD EPYC).", "relaxations with a learned potential, and not DFT (127 atoms): 13 s on one shared H100.", "checks of the proposed structures with the learned potential PET-MAD and D3(BJ) (130 atoms): 35 s on 8 vCPUs (AMD EPYC).", "rev-vdW-DF2 single point of a molecule in VASP, after a rough start in RPBE (3 atoms): 155 s on 8 vCPUs (AMD EPYC).", "RPBE single point of a molecule in VASP, after a rough start in RPBE (3 atoms): 85 s on 8 vCPUs (AMD EPYC).", "HSE06-D3(BJ) single point of a molecule in VASP, after a rough start in RPBE (3 atoms): 109 s on 8 vCPUs (AMD EPYC).", "rev-vdW-DF2 single point in VASP, after a rough start in RPBE (130 atoms): 226 s on 16 vCPUs (AMD EPYC).", "RPBE single point in VASP, after a rough start in RPBE (130 atoms): 204 s on 16 vCPUs (Intel Xeon).", "HSE06-D3(BJ) single point in VASP, after a rough start in RPBE, 4 runs (127 to 130 atoms): 1,090 to 4,043 s each on 32 vCPUs (AMD EPYC, Intel Xeon).", "rev-vdW-DF2 single point in VASP, after a rough start in RPBE, 3 runs (127 to 130 atoms): 237 to 558 s each on 32 vCPUs (AMD EPYC, Intel Xeon).", "RPBE single point in VASP, after a rough start in RPBE, 3 runs (127 to 130 atoms): 202 to 410 s each on 32 vCPUs (AMD EPYC, Intel Xeon).", "r²SCAN+rVV10 force constants by finite differences in VASP, 4 runs (127 to 130 atoms): 6,003 to 11,173 s each on 32 vCPUs (AMD EPYC, Intel Xeon).", "r²SCAN+rVV10 force constants by finite differences in VASP (3 atoms): 975 s on 8 vCPUs (AMD EPYC)."]}